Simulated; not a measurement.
{"formula": "BaFe2Al9", "space_group": "P6/mmm", "property": "shifts of the vibrations at Γ with pressure", "method": {"name": "harmonic modes at Γ, from force constants by displacements in r²SCAN, in cells with 2% less and more volume, with the shape and atoms relaxed, in the same magnetic order", "program": "The DFT code, with our own scripts for the modes and their slopes", "known_error": "In our only test on a metal, Sb, the slope was nearly twice the measured one, while in 14 insulators without moments, half of 62 measured slopes, all under 10 cm⁻¹ per GPa, were met within 0.4."}, "notes": ["A Grüneisen parameter is −d ln ν/d ln V, and a slope is that times the frequency over the bulk modulus, both at zero pressure and 0 K.", "In our tests, two codes' Grüneisen parameters differed by up to 0.15 for lines above 170 cm⁻¹, and mostly by up to 0.4 for those from 90 to 150, and none under 90 was compared. For a line near 90 cm⁻¹ that pressure softens fast, they were −5.9 and −4.4.", "In our tests on 20 non-magnetic metals in r²SCAN, 1.5 times the k-points along each axis changed the highest line's Grüneisen parameter by 3% or less in 18, and by 10 and 14% in the other two.", "The k-points can move a metal's low modes far: in our tests a denser mesh raised one by half in one metal, and made a large imaginary one real in another.", "The remaining notes are on the crystal's structure and ground state.", "r²SCAN can give a metal moments that are too large, or that the real one lacks, and can choose the wrong order."], "caution": "Some of these results are doubtful; see the notes after them.", "structure": {"cell": {"a": 7.98, "c": 3.935}, "sites": [["Ba", "1a", 0, 0, 0], ["Fe", "2c", "1/3", "2/3", 0], ["Al", "3f", 0.5, 0, 0], ["Al", "6m", 0.2168, 0.4336, 0.5]], "relaxed_in": "r²SCAN", "starting_structure": "a calculated one from the Materials Project"}, "values": {"highest_mode_slope_cm-1_per_GPa": 8.3, "highest_mode_gruneisen_parameter": 1.43, "least_gruneisen_parameter_of_modes_from_50_cm-1": 1.0, "modes": [{"frequency_cm-1": 73, "symmetry": "E1u", "allowed_in": "infrared", "gruneisen_parameter": 2.2, "slope_cm-1_per_GPa": 2.0, "kinetic_energy_and_motion": "Ba 69%, Al 15%, Fe 15%"}, {"frequency_cm-1": 87, "symmetry": "B1u", "allowed_in": "neither Raman nor infrared", "gruneisen_parameter": 2.0, "slope_cm-1_per_GPa": 2.3, "kinetic_energy_and_motion": "Al 100%"}, {"frequency_cm-1": 100, "symmetry": "A2u", "allowed_in": "infrared", "gruneisen_parameter": 1.8, "slope_cm-1_per_GPa": 2.3, "kinetic_energy_and_motion": "Ba 72%, Al 16%"}, {"frequency_cm-1": 183, "symmetry": "B1g", "allowed_in": "neither Raman nor infrared", "gruneisen_parameter": 1.01, "slope_cm-1_per_GPa": 2.4, "kinetic_energy_and_motion": "Fe 67%, Al 33%"}, {"frequency_cm-1": 198, "symmetry": "E2g", "allowed_in": "Raman", "gruneisen_parameter": 1.83, "slope_cm-1_per_GPa": 4.6, "kinetic_energy_and_motion": "Al 89%"}, {"frequency_cm-1": 199, "symmetry": "E1u", "allowed_in": "infrared", "gruneisen_parameter": 1.0, "slope_cm-1_per_GPa": 2.5, "kinetic_energy_and_motion": "Al 94%"}, {"frequency_cm-1": 203, "symmetry": "A2g", "allowed_in": "neither Raman nor infrared", "gruneisen_parameter": 1.55, "slope_cm-1_per_GPa": 4.0, "kinetic_energy_and_motion": "Al 100%"}, {"frequency_cm-1": 206, "symmetry": "E2u", "allowed_in": "neither Raman nor infrared", "gruneisen_parameter": 1.36, "slope_cm-1_per_GPa": 3.5, "kinetic_energy_and_motion": "Al 100%"}, {"frequency_cm-1": 224, "symmetry": "E1u", "allowed_in": "infrared", "gruneisen_parameter": 1.48, "slope_cm-1_per_GPa": 4.2, "kinetic_energy_and_motion": "Al 81%, Fe 17%"}, {"frequency_cm-1": 236, "symmetry": "A2u", "allowed_in": "infrared", "gruneisen_parameter": 1.14, "slope_cm-1_per_GPa": 3.4, "kinetic_energy_and_motion": "Fe 54%, Al 46%"}, {"frequency_cm-1": 249, "symmetry": "E1g", "allowed_in": "Raman", "gruneisen_parameter": 1.52, "slope_cm-1_per_GPa": 4.8, "kinetic_energy_and_motion": "Al 100%"}, {"frequency_cm-1": 265, "symmetry": "B1u", "allowed_in": "neither Raman nor infrared", "gruneisen_parameter": 2.2, "slope_cm-1_per_GPa": 7.4, "kinetic_energy_and_motion": "Al 100%"}, {"frequency_cm-1": 266, "symmetry": "E2g", "allowed_in": "Raman", "gruneisen_parameter": 1.21, "slope_cm-1_per_GPa": 4.1, "kinetic_energy_and_motion": "Al 75%, Fe 25%"}, {"frequency_cm-1": 275, "symmetry": "E1u", "allowed_in": "infrared", "gruneisen_parameter": 1.36, "slope_cm-1_per_GPa": 4.7, "kinetic_energy_and_motion": "Al 81%, Fe 19%"}, {"frequency_cm-1": 277, "symmetry": "B2u", "allowed_in": "neither Raman nor infrared", "gruneisen_parameter": 1.18, "slope_cm-1_per_GPa": 4.2, "kinetic_energy_and_motion": "Al 100%"}, {"frequency_cm-1": 282, "symmetry": "E2u", "allowed_in": "neither Raman nor infrared", "gruneisen_parameter": 1.56, "slope_cm-1_per_GPa": 5.6, "kinetic_energy_and_motion": "Al 100%"}, {"frequency_cm-1": 289, "symmetry": "E2g", "allowed_in": "Raman", "gruneisen_parameter": 1.29, "slope_cm-1_per_GPa": 4.7, "kinetic_energy_and_motion": "Fe 64%, Al 36%"}, {"frequency_cm-1": 292, "symmetry": "A1g", "allowed_in": "Raman", "gruneisen_parameter": 1.26, "slope_cm-1_per_GPa": 4.7, "kinetic_energy_and_motion": "Al 100%"}, {"frequency_cm-1": 296, "symmetry": "B1g", "allowed_in": "neither Raman nor infrared", "gruneisen_parameter": 1.34, "slope_cm-1_per_GPa": 5.0, "kinetic_energy_and_motion": "Al 67%, Fe 33%"}, {"frequency_cm-1": 321, "symmetry": "A2u", "allowed_in": "infrared", "gruneisen_parameter": 1.54, "slope_cm-1_per_GPa": 6.3, "kinetic_energy_and_motion": "Al 88%"}, {"frequency_cm-1": 401, "symmetry": "B2u", "allowed_in": "neither Raman nor infrared", "gruneisen_parameter": 1.64, "slope_cm-1_per_GPa": 8.3, "kinetic_energy_and_motion": "Al 100%"}, {"frequency_cm-1": 462, "symmetry": "E1u", "allowed_in": "infrared", "gruneisen_parameter": 1.43, "slope_cm-1_per_GPa": 8.3, "kinetic_energy_and_motion": "Al 80%, Fe 20%"}], "bulk_modulus_GPa": 79, "percent_change_of_axes_for_1_percent_of_volume": {"a": 0.32, "c": 0.37}}, "measured": ["Measured: bulk modulus 75 GPa (295 K, synchrotron powder XRD to 7 GPa)."], "ground_state": {"method": "r²SCAN", "program": "dft", "energy_above_hull_meV_per_atom": 0, "magnetic_order": "antiferromagnetic"}, "notes_on_the_results": {"notes": ["If it's really a metal, free electrons largely hide the infrared lines.", "A separate calculation of its harmonic spectrum, by frozen waves, found no imaginary mode at its own wavevectors."]}, "run_times": {"this_property": ["r²SCAN relaxation in a fixed cell, 5 runs (24 atoms, 7×7×7 k-mesh, spin-polarised): from 26 s to 37 s (both of those: 3 steps) on 16 vCPUs (AMD EPYC), summing to 2.5 min.", "r²SCAN finite-difference Γ-point phonons with their ground state, 3 runs (24 atoms, 7×7×7 k-mesh, spin-polarised): 25 to 27 min each on 16 vCPUs (AMD EPYC), summing to 78 min.", "Together these used 21 vCPU-hours."]}}